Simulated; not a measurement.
{"formula": "CoVSe4", "space_group": "Cm", "property": "relaxed structure and formation energy", "method": {"name": "r²SCAN+rVV10", "program": "dft", "known_error": "On layered crystals in our tests, it missed measured formation enthalpies by 0.08 eV per atom and volumes by 1.9% on average. Its competing phases and elements may have used one too. Put on one zero, their energies agreed within 0.13 meV per atom in nine of ten, but about one magnetic run in fifty ended in another state."}, "notes": ["The hull is built from a list of measured and predicted phases of these elements, in the same method. Most of those were relaxed by a learned potential and then loosely by DFT, which in a few left the potential's cell as it was.", "In our tests the cohesive energies of 22 transition metals missed by 0.4 eV per atom on average, and a compound carries its elements' errors in proportion.", "The states at the Fermi level are averaged over about 0.1 eV.", "A label such as Se1 counts that element's sites, in the structure's order.", "The formation energy is relative to ferromagnetic fcc Co (lower in r²SCAN+rVV10 than its usual form), bcc V and trigonal Se.", "Our list of phases has no other structure of this formula, so none was compared."], "values": {"formation_energy_eV_per_atom": -0.579, "energy_above_hull_meV_per_atom": 31, "cohesive_energy_eV_per_atom": 4.03, "band_gap_eV": 0.0, "states_at_fermi_level_per_eV_per_atom": 0.14, "unenhanced_sommerfeld_coefficient_mJ_per_K2_per_mol_of_atoms": 0.33, "density_g_per_cm3": 6.11, "volume_Å3_per_atom": 19.28, "magnetic_order": "none", "dimensions_of_bonding": 2, "is_polar": true, "nearest_neighbours_Å": {"V–Se": 2.31, "Co–Se": 2.36}, "neighbours": {"Co": "6 Se at 2.36 to 2.42 Å and 2 V at 2.91 Å [CoSe₆ octahedron, angles 82 to 104°]", "V": "6 Se at 2.31 to 2.58 Å and 2 Co at 2.91 Å [VSe₆ octahedron, uneven bonds, angles 76 to 106°]", "Se1": "1 Co at 2.39 Å and 2 V at 2.51 Å", "Se2": "2 Co at 2.36 Å and 1 V at 2.58 Å", "Se3": "1 V at 2.31 Å and 2 Co at 2.42 Å", "Se4": "1 Co at 2.38 Å and 2 V at 2.42 Å"}, "shortest_distances_of_other_pairs_Å": {"Co–Co": 3.38, "V–V": 3.38}, "lowest_mixture_of_other_formulas": [{"formula": "CoSe2", "space_group": "Pnnm", "share_of_atoms": 0.5, "formation_energy_eV_per_atom": -0.363, "structure_is_from": "the Materials Project"}, {"formula": "V5Se8", "space_group": "C2/m", "share_of_atoms": 0.374, "formation_energy_eV_per_atom": -0.987, "structure_is_from": "the Materials Project"}, {"formula": "V2Se9", "space_group": "C2/c", "share_of_atoms": 0.126, "formation_energy_eV_per_atom": -0.471, "structure_is_from": "the Materials Project"}], "energy_above_that_mixture_meV_per_atom": 31}, "structure": {"cell": {"a": 12.824, "b": 3.383, "c": 5.762, "beta": 112.27}, "sites": [["Co", "2a", 0, 0, 0], ["V", "2a", 0.4926, 0, 0.5835], ["Se", "2a", 0.1015, 0, 0.4436], ["Se", "2a", 0.3958, 0, 0.1014], ["Se", "2a", 0.6316, 0, 0.9804], ["Se", "2a", 0.8581, 0, 0.5891]], "relaxed_in": "r²SCAN+rVV10", "before_relaxation": {"source": "a calculated one from the Alexandria database", "space_group": "P1", "cell": {"a": 3.36, "b": 5.772, "c": 7.038, "alpha": 75.91, "beta": 76.19, "gamma": 89.66}, "sites": [["Co", "1a", 0, 0, 0], ["V", "1a", 0.4958, 0.4099, 0.984], ["Se", "1a", 0.1348, 0.3627, 0.7363], ["Se", "1a", 0.3772, 0.055, 0.2398], ["Se", "1a", 0.5958, 0.8598, 0.8109], ["Se", "1a", 0.9162, 0.5855, 0.1882]]}}, "notes_on_the_results": {"notes": ["DFT reaches this structure both by itself and after a learned potential has taken the relaxation's first steps. No distortion of lower symmetry was looked for, except any that an order of spins or orbitals brings, so the crystal may be unstable against one.", "The crystal's relaxation began in space group P1 with 6 atoms in the primitive cell, and ended within 0.03 Å of the higher symmetry of space group Cm.", "Through its 6 Se, Co shares edges with 2 Co and 4 V. Through its 6 Se, V shares edges with 4 Co and 2 V.", "The strongest bonds, judged by their lengths, form layers, and the shortest contact between those is Se–Se at 3.51 Å.", "No lower state came from starting with parallel or opposed spins.", "It has no gap, as the valence and conduction bands overlap, by at least 0.38 eV."]}, "run_times": {"relaxation_and_ground_state": ["The learned potential PET-OMat, first guess at the structure, which DFT may not use (6 atoms): 11 s on 4 vCPUs (AMD EPYC).", "r²SCAN+rVV10 single point, 5 runs (6 atoms): from 21 s (300 k-points, light settings) to 34 s (72 k-points, spin-polarised) on 4 vCPUs (AMD EPYC), summing to 2.2 min.", "r²SCAN+rVV10 single point, 23 runs (light settings): from 10 s (6 atoms, 324 k-points) to 52 s (12 atoms, 135 k-points, spin-polarised) on 16 vCPUs (AMD EPYC), summing to 9.2 min.", "r²SCAN+rVV10 relaxation, 5 runs (6 atoms): from 15 s (72 k-points, 9 steps) to 51 s (396 k-points, 6 steps) on 16 vCPUs (AMD EPYC), summing to 2.6 min.", "r²SCAN+rVV10 single point with band energies, 3 runs (6 atoms, 432 k-points): from 17 s (bands at 45 k-points) to 24 s (bands at 984 k-points) on 16 vCPUs (AMD EPYC), summing to 59 s.", "Together these used 3.6 vCPU-hours."]}}